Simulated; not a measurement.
{"formula": "C18H17N3O2", "space_group": "P-1", "property": "effective masses", "method": {"name": "r²SCAN+rVV10 without spin–orbit coupling or phonons, as the bare bands' conductivity masses, averaged over each edge's carriers at 300 K", "program": "The DFT code and BoltzTraP2 26.3.1"}, "notes": ["A carrier's mass is the harmonic mean over directions.", "The distance to the next band is the least at one k-point, among the states within 0.1 eV of the edge.", "A density-of-states mass gives the effective density of states at 300 K, and can lie under the conductivity mass where a band isn't parabolic.", "Values are capped at 50 mₑ. A heavier mass is only rough, and the interpolation's noise can make it far too light.", "Coordinates of k are in the reciprocal axes of the conventional cell.", "The remaining notes are on the crystal's structure and ground state.", "In a crystal of molecules, the gap in r²SCAN+rVV10 was typically 35 to 45% narrower than by G₀W₀ in our tests."], "structure": {"cell": {"a": 9.073, "b": 9.4, "c": 10.033, "alpha": 104.61, "beta": 94.28, "gamma": 112.78}, "sites": [["C", "2i", -0.0131, 0.35, 0.1862], ["C", "2i", 0.0714, 0.8996, 0.2466], ["C", "2i", 0.0659, 0.5158, 0.2894], ["C", "2i", 0.0908, 0.0518, 0.325], ["C", "2i", 0.1132, 0.6489, 0.2214], ["C", "2i", 0.142, 0.8143, 0.3039], ["C", "2i", 0.1758, 0.7712, 0.8179], ["C", "2i", 0.1803, 0.1171, 0.4615], ["C", "2i", 0.2228, 0.9335, 0.8961], ["C", "2i", 0.2417, 0.4571, 0.1485], ["C", "2i", 0.2358, 0.8853, 0.4401], ["C", "2i", 0.2829, 0.729, 0.7407], ["C", "2i", 0.2547, 0.0365, 0.5201], ["C", "2i", 0.3039, 0.5154, 0.027], ["C", "2i", 0.3551, 0.3991, 0.2156], ["C", "2i", 0.3728, 0.0507, 0.8951], ["C", "2i", 0.4338, 0.8477, 0.7408], ["C", "2i", 0.4786, 1.0087, 0.8171], ["H", "2i", 0.0005, 0.8447, 0.1403], ["H", "2i", 0.0358, 0.1188, 0.2833], ["H", "2i", 0.0453, 0.5413, 0.3961], ["H", "2i", 0.0595, 0.6128, 0.111], ["H", "2i", 0.1394, 0.9658, 0.9556], ["H", "2i", 0.2481, 0.6037, 0.6806], ["H", "2i", 0.2291, 0.565, 0.9819], ["H", "2i", 0.2934, 0.8203, 0.4824], ["H", "2i", 0.3036, 0.4148, 0.9439], ["H", "2i", 0.3248, 0.0918, 0.6261], ["H", "2i", 0.3157, 0.3727, 0.3102], ["H", "2i", 0.3502, 0.2885, 0.1431], ["H", "2i", 0.4082, 0.1756, 0.9558], ["H", "2i", 0.4283, 0.6086, 0.0635], ["H", "2i", 0.4045, 0.8987, 0.1838], ["H", "2i", 0.48, 0.492, 0.2434], ["H", "2i", 0.5163, 0.8148, 0.6803], ["O", "2i", 0.137, 0.3479, 0.4895], ["O", "2i", 0.2547, 0.3211, 0.6715], ["N", "2i", 0.0798, 0.3214, 0.1028], ["N", "2i", 0.192, 0.2721, 0.5464], ["N", "2i", 0.2306, 0.5883, 0.2626]], "relaxed_in": "r²SCAN+rVV10", "starting_structure": "a measured one from the Crystallography Open Database"}, "values": {"electron_mass_mₑ": "over 50", "electron_masses_by_direction_mₑ": {"at 9° from a": "over 50", "at 14° from the normal to the ac plane": "over 50", "at 8° from the normal to the ab plane": "over 50"}, "electron_density_of_states_mass_mₑ": 19, "effective_density_of_conduction_states_at_300_K_per_cm3": 2.1e+21, "conduction_bottom_at": "zone-boundary point k = (0.5, −0.5, 0.5)", "distance_to_the_next_conduction_band_eV": 0.0, "hole_mass_mₑ": 27, "hole_masses_by_direction_mₑ": {"at 7° from the normal to the ab plane": 14, "at 12° from a": 47, "at 12° from b": "over 50"}, "hole_density_of_states_mass_mₑ": 12, "effective_density_of_valence_states_at_300_K_per_cm3": 1e+21, "valence_top_at": "zone-boundary point k = (0, 0, 0.5)", "distance_to_the_next_valence_band_eV": 0.07}, "ground_state": {"method": "r²SCAN+rVV10", "program": "dft", "energy_above_hull_meV_per_atom": 288, "magnetic_order": "none"}, "notes_on_the_results": {"notes": ["Electrons, whose edge lies at the zone-boundary point k = (0.5, −0.5, 0.5): 65 mₑ at 9° from a, 94 at 14° from the normal to the ac plane and 550 at 8° from the normal to the ab plane, with a harmonic mean of 110. Their density-of-states mass, with all bands and valleys, is 19.0 mₑ. At the edge's own wavevector, the next band lies 0.05 eV higher. Among the states within 0.1 eV of the edge, that vertical distance falls to zero.", "Holes, whose edge lies at the zone-boundary point k = (0, 0, 0.5): 13.5 mₑ at 7° from the normal to the ab plane, 47.0 at 12° from a and 67 at 12° from b, with a harmonic mean of 27.2. Their density-of-states mass, with all bands and valleys, is 11.8 mₑ. At the edge's own wavevector, the next band lies 0.21 eV lower. Among the states within 0.1 eV of the edge, that vertical distance falls to about 0.07 eV.", "The interpolation failed our checks on a uniform k-mesh of 80 points, so these masses are from one of 216, with any finer points near the band edges.", "The remaining notes are on the crystal's structure and ground state.", "Its volume ends 7% smaller than in the measured structure from which it began. The calculation leaves out thermal and zero-point expansion."], "on_the_method": {"known_error": "We have no test on crystals of molecules or on bands as narrow as its electrons' and holes', whose masses depend strongly on the functional, and whose real carriers often hop as small polarons."}}, "run_times": {"this_property": ["r²SCAN+rVV10 single point with band energies, 10 runs (80 atoms, 18 k-points): from 17 s (bands at 2 k-points) to 3.1 min (bands at 320 k-points) on 16 vCPUs, summing to 15 min.", "BoltzTraP2, band interpolation and Boltzmann transport, 2 runs (80 atoms, 4 bands): 2 s (125 irreducible k-points) and 4 s (503 irreducible k-points) on 4 vCPUs (Intel Xeon).", "Together these used 3.9 vCPU-hours."]}}